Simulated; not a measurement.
{"formula": "SrCeCuSeS2", "space_group": "Cmcm", "property": "relaxed structure and formation energy", "method": {"name": "r²SCAN", "program": "dft", "known_error": "On compounds other than oxides and halides in our tests, it missed measured formation enthalpies by 0.06 eV per atom and volumes by 1.6% on average. Its competing phases and elements may have used any of our builds. Put on one zero, their energies agreed within 0.13 meV per atom in nine of ten, but about one magnetic run in fifty ended in another state."}, "notes": ["A learned potential took the relaxation's first steps, and DFT finished it. No distortion of lower symmetry was looked for, except any that an order of spins or orbitals brings, so the crystal may be unstable against one.", "The hull is built from a list of measured and predicted phases of these elements, in the same method. Most of those were relaxed by a learned potential and then loosely by DFT, which in a few left the potential's cell as it was.", "In our tests the cohesive energies of 22 transition metals missed by 0.4 eV per atom on average, and a compound carries its elements' errors in proportion.", "Our list of phases has no other structure of this formula, so none was compared.", "r²SCAN leaves the 4f electron of trivalent Ce at the Fermi level, which can make an insulator a metal. A partly filled 4f shell has several states in r²SCAN, and a calculation can end in one that is up to 0.1 eV per atom above the lowest.", "Its gap is called direct or indirect in the zone of the magnetic cell, which is twice as large as the crystal's primitive cell and folds its bands.", "Beside the open 4f shell of trivalent Ce, Eu or Yb, the gap in r²SCAN usually opens at the 4f levels, and was 4 to 8 times too narrow in our tests on five oxides.", "r²SCAN can choose the wrong magnetic order, or give one to a crystal that really has none.", "The moment on Ce is the spin alone, without the orbital moment, which opposes the spin and is usually larger."], "caution": "Some of these results are doubtful; see the notes after them.", "structure": {"cell": {"a": 4.073, "b": 13.252, "c": 11.028}, "sites": [["Sr", "4c", 0, 0.2379, 0.25], ["Ce", "4a", 0, 0, 0], ["Cu", "4c", 0, 0.527, 0.25], ["Se", "4c", 0, 0.9157, 0.25], ["S", "8f", 0, 0.3664, 0.5836]], "relaxed_in": "r²SCAN", "before_relaxation": {"source": "a calculated one from the Open Quantum Materials Database", "space_group": "Cmcm", "cell": {"a": 4.052, "b": 13.509, "c": 10.957}, "sites": [["Sr", "4c", 0, 0.237, 0.25], ["Ce", "4a", 0, 0, 0], ["Cu", "4c", 0, 0.5265, 0.25], ["Se", "4c", 0, 0.9124, 0.25], ["S", "8f", 0, 0.3653, 0.5837]]}}, "values": {"formation_energy_eV_per_atom": -1.875, "energy_above_hull_meV_per_atom": 14, "cohesive_energy_eV_per_atom": 4.89, "band_gap_eV": 0.66, "gap_is_direct": false, "least_direct_gap_eV": 0.68, "density_g_per_cm3": 4.85, "volume_Å3_per_atom": 24.8, "magnetic_order": "antiferromagnetic", "kind_of_order_is_decided_in_this_method": false, "net_moment_μB_per_formula_unit": 0.0, "dimensions_of_bonding": 3, "is_polar": false, "nearest_neighbours_Å": {"Cu–S": 2.32, "Cu–Se": 2.51, "Ce–S": 2.85, "Sr–S": 3.07}, "neighbours": {"Sr": "4 S at 3.07 Å and 2 Se at 3.11 Å [SrS₄Se₂ trigonal prism]", "Ce": "4 S at 2.85 Å, 2 Se at 2.98 Å and 4 Cu at 3.45 Å [CeS₄Se₂ octahedron, angles 86 to 94°]", "Cu": "2 S at 2.32 Å, 2 Se at 2.51 Å, 4 Ce at 3.45 Å and 2 Sr at 3.46 Å [CuS₂Se₂ tetrahedron, angles 105 to 111°]", "Se": "2 Cu at 2.51 Å (108° apart), 2 Ce at 2.98 Å and 2 Sr at 3.11 Å", "S": "1 Cu at 2.32 Å, 2 Ce at 2.85 Å and 2 Sr at 3.07 Å"}, "lowest_mixture_of_other_formulas": [{"formula": "CeCuS2", "space_group": "Pnma", "share_of_atoms": 0.667, "formation_energy_eV_per_atom": -1.645, "structure_is_from": "Alexandria"}, {"formula": "SrSe", "space_group": "Fm-3m", "share_of_atoms": 0.333, "formation_energy_eV_per_atom": -2.376, "structure_is_from": "the Materials Project"}], "energy_above_that_mixture_meV_per_atom": 14}, "notes_on_the_results": {"notes": ["Through its 2 Se and 4 S, Sr shares faces with 2 Sr, edges with 2 Ce and 3 Cu, and corners with 8 Ce and 2 Cu. Through its 2 Se and 4 S, Ce shares edges with 2 Sr, 2 Ce and 4 Cu, and corners with 8 Sr and 2 Ce (Ce–Se–Ce 136°). Through its 2 Se and 2 S, Cu shares edges with 3 Sr and 4 Ce, and corners with 2 Sr and 2 Cu (Cu–Se–Cu 108°).", "The formation energy is relative to fcc Sr (ferromagnetic in r²SCAN, unlike the real metal; the moments lower that metal by about 8 meV per Sr atom), fcc Ce, fcc Cu, trigonal Se and orthorhombic S₈.", "The CeCuS₂ in the mixture lies 8 meV per atom below a measured form, which is in space group P2_1/c (COD 7222562).", "The magnetic order is undecided, since the states that were compared may fill their orbitals differently."]}, "run_times": {"relaxation_and_ground_state": ["The learned potential PET-MAD, first guess at the structure, which DFT may not use (12 atoms): 8 s on 4 vCPUs (AMD EPYC).", "r²SCAN single point, 9 runs (spin-polarised): from 64 s (12 atoms, 48 k-points, light settings) to 2.9 min (24 atoms, 24 k-points, light settings) on 4 vCPUs (Intel Xeon), summing to 19 min.", "r²SCAN single point, 6 runs (spin-polarised): from 65 s (12 atoms, 144 k-points) to 7.7 min (24 atoms, 72 k-points) on 16 vCPUs (Intel Xeon), summing to 21 min.", "r²SCAN relaxation (12 atoms, 80 k-points, spin-polarised, 7 steps): 61 s on 16 vCPUs (AMD EPYC).", "r²SCAN single point (12 atoms, 48 k-points, light settings): 10 s on 4 vCPUs (Intel Xeon).", "r²SCAN single point (48 atoms, 32 k-points, spin-polarised, light settings): 1.8 min on 16 vCPUs (Intel Xeon).", "r²SCAN single point with band energies, 2 runs (24 atoms, 72 k-points, spin-polarised): 7.9 min (bands at 28 k-points) and 11 min (bands at 67 k-points) on 16 vCPUs (Intel Xeon).", "Together these used 13 vCPU-hours."]}}